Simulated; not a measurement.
{"formula": "Sc2MgIr3", "space_group": "Cmmm", "property": "plasma frequency and Fermi velocity", "method": {"name": "r²SCAN", "program": "The DFT code and BoltzTraP2 26.3.1", "known_error": "In our tests on 28 metals, its plasma frequencies missed the measured ones by 13% in the median and were mostly too high, most of all in the magnets Fe and FeSn, at 1.7 and 2.6 times the measured."}, "notes": ["BoltzTraP2 interpolated the bands from 342 irreducible k-points. The sums over the Fermi surface are at 300 K, without spin–orbit coupling. The plasma frequency is Drude's, unscreened. All electrons are taken to have one mean free path λ, which isn't calculated. Correlations that make electrons heavier are left out."], "structure": {"cell": {"a": 4.469, "b": 13.38, "c": 3.198}, "sites": [["Sc", "4i", 0, 0.3365, 0], ["Mg", "2a", 0, 0, 0], ["Ir", "2c", 0.5, 0, 0.5], ["Ir", "4j", 0, 0.167, 0.5]], "relaxed_in": "r²SCAN", "starting_structure": "a calculated one from the Alexandria database"}, "values": {"plasma_frequency_eV": 6.38, "rms_fermi_velocity_1e5_m_per_s": 9.19, "resistivity_times_mean_free_path_1e-16_ohm_m2": 11.5, "lowest_plasma_frequency_eV": 6.27, "highest_plasma_frequency_eV": 6.49, "resistivity_times_mean_free_path_along_best_axis_1e-16_ohm_m2": 10.9, "resistivity_times_mean_free_path_along_worst_axis_1e-16_ohm_m2": 12.5}, "ground_state": {"method": "r²SCAN", "program": "dft", "energy_above_hull_meV_per_atom": 0, "magnetic_order": "none"}, "notes_on_the_results": {"notes": ["The plasma frequency is 6.49 eV along a, 6.39 along b and 6.27 along c, with a root mean square of 6.38. On their own k-mesh, these sums have 0.29 states per eV and atom at the Fermi level.", "The resistivity times λ is 10.9 × 10⁻¹⁶ Ω m² along a, 11.2 along b and 12.5 along c, with a harmonic mean of 11.5."]}, "run_times": {"this_property": ["r²SCAN single point with band energies, 2 runs (6 atoms, 432 k-points): 16 s (bands at 149 k-points) and 31 s (bands at 320 k-points) on 4 vCPUs (AMD EPYC).", "r²SCAN single point with band energies (6 atoms, 432 k-points, bands at 342 k-points): 9 s on 16 vCPUs (AMD EPYC).", "BoltzTraP2, band interpolation and Boltzmann transport, 2 runs (6 atoms, 5 bands): 13 s (149 irreducible k-points) and 14 s (342 irreducible k-points) on 4 vCPUs (AMD EPYC).", "Together these used 7.3 vCPU-minutes."]}}